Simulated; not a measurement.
{"title": "Si dissolved in ZrN", "series": ["Guests in ZrN, between the sites", "Guests in ZrN, on the N site", "Guests in ZrN, on the Zr site", "Si in conducting nitrides, between the sites", "Si in conducting nitrides, on a metal's site", "Si in conducting nitrides, on a non-metal's site"], "method": "Plane-wave PAW DFT in our DFT code, in a neutral periodic cell of the ideal crystal, of fixed size, at 0 K, with no zero-point energy or spin–orbit coupling. The learned potentials PET-MAD-S 1.6 and PET-OMat-S 1.0 proposed starting structures, and give none of the values. r²SCAN relaxed them with quicker settings: a 2×2×2 k-mesh, a smearing of 0.2 eV, coarser grids, larger cores for a host's late metals, and plane waves that fade out around 390 eV. r²SCAN's energies are single points at those structures, on a 6×6×6 mesh (interpolated from a coarser one) with that cutoff at 510 eV and a search for lower electronic and magnetic states, and are extrapolated from a smearing of 0.1 eV to none. PBEsol, RPBE and optB86b-vdW gave single points on the coarse mesh, with spin only where r²SCAN has moments and with those structures stretched to each one's own lattice, and take r²SCAN's correction for the mesh.", "definitions": "A solution energy is that of putting one guest atom in the crystal, and is positive where that costs energy. The guest comes from diamond-cubic Si. A removed host atom goes to a reservoir at either of two limits. Each is where the host meets that pure element (hexagonal close-packed Zr; N₂ gas) or, if that comes first, where the other element's vacancies cost nothing. Each method has its own limits, which are named as in r²SCAN. These are outer bounds, which ignore antisites, the host's other compounds and any that the guest would form. A relaxation volume is by how much the defect would swell a free crystal, from the cell's pressure. The strain energy is roughly what that swelling would take off the solution energy, and hasn't been taken off. A route's highest saddle includes the making of any vacancy, and so is its activation energy in equilibrium, along its easiest direction. Routes and sites that aren't listed aren't compared, and may be lower.", "known_errors": "These solution energies haven't been checked against measurements. Interstitials' barriers in compounds haven't been checked against measurements. In compounds, activation energies were on average 51% off the measured ones, and 9 of 10 were too high. That misses our mark for the values. In tests, a final mesh 1.6 times as dense moved 9 solution energies by 0.03 eV on average (0.9% of their size, and 0.06 eV at most). Cells of twice the size moved 15 solution energies by 0.05 eV on average (1.4% of their size, and 0.19 eV at most). VASP in our DFT code's place moved 9 solution energies by 0.01 eV on average (0.3% of their size, and 0.03 eV at most).", "doubts": ["Some of these results are doubtful; see the notes after them."], "host": {"name": "ZrN", "structure": "rock salt", "space_group": "Fm-3m (225)", "r²SCAN lattice constants, Å": [4.586, 4.586, 4.586], "r²SCAN bulk modulus, GPa": 262, "supercell": "128 sites, at least 12.97 Å from their images", "formation energy, eV per atom": {"r²SCAN": -1.94, "PBEsol": -1.94, "RPBE": -1.54, "optB86b-vdW": -1.95}, "r²SCAN mean Bader charges, e": {"Zr": 1.98, "N": -1.98}, "r²SCAN chemical potentials, in eV from the pure elements'": {"Zr-rich (where N vacancies cost nothing)": {"Zr": -0.4, "N": -3.48}, "N-rich (where Zr vacancies cost nothing)": {"Zr": -2.62, "N": -1.26}}}, "sites": {"on the Zr site": {"solution energy, eV": {"against pure Zr": {"r²SCAN": 5.16, "PBEsol": 4.61, "RPBE": 4.63, "optB86b-vdW": 4.81}, "Zr-rich (where N vacancies cost nothing)": {"r²SCAN": 4.76, "PBEsol": 4.13, "RPBE": 4.18, "optB86b-vdW": 4.42}, "N-rich (where Zr vacancies cost nothing)": {"r²SCAN": 2.54, "PBEsol": 1.16, "RPBE": 2.21, "optB86b-vdW": 1.6}}, "agreement": "r²SCAN, PBEsol, RPBE and optB86b-vdW put its value against pure Zr from 4.61 to 5.16 eV, a spread of 11% of r²SCAN's value.", "in r²SCAN": {"guest's nearest atoms' distances, Å": {"N": [2.02, 2.04, 2.04, 2.05, 2.05, 2.07]}, "guest's Bader charge, e": 2.73, "guest's Bader volume, Å³": 4.6, "guest's moment, μB": 0.0, "relaxation volume, Å³": -6.3, "those distances in the perfect crystal, Å": {"N": [2.29, 2.29, 2.29, 2.29, 2.29, 2.29]}, "guest's distance from the site, Å": 0.01, "largest move of a host atom, Å": 0.26, "strain energy of the fixed cell, eV": 0.02, "atoms around the guest (x y z from it, Å)": "N 0.00 -2.02 0.00; N -2.04 0.01 0.00; N 0.00 0.01 -2.04; N 0.00 0.01 2.05; N 2.05 0.01 0.00; N 0.00 2.07 0.00; Zr 0.00 -2.27 2.28; Zr 2.29 -2.27 0.00; Zr -2.29 -2.27 0.00; Zr 0.00 -2.27 -2.29; Zr -2.28 0.01 2.28; Zr 2.29 0.01 -2.28; Zr -2.28 0.01 -2.29; Zr 2.29 0.02 2.29; Zr -2.28 2.30 0.00; Zr 0.00 2.30 -2.28; Zr 0.01 2.30 2.29; Zr 2.29 2.30 0.00"}}, "on the N site": {"solution energy, eV": {"against pure N": {"r²SCAN": 5.76, "PBEsol": 5.78, "RPBE": 4.9, "optB86b-vdW": 5.78}, "Zr-rich (where N vacancies cost nothing)": {"r²SCAN": 2.28, "PBEsol": 2.38, "RPBE": 2.27, "optB86b-vdW": 2.28}, "N-rich (where Zr vacancies cost nothing)": {"r²SCAN": 4.5, "PBEsol": 5.35, "RPBE": 4.24, "optB86b-vdW": 5.1}}, "agreement": "r²SCAN, PBEsol, RPBE and optB86b-vdW put its value against pure N from 4.90 to 5.78 eV, a spread of 15% of r²SCAN's value.", "in r²SCAN": {"guest's nearest atoms' distances, Å": {"Zr": [2.43, 2.43, 2.43, 2.43, 2.43, 2.43]}, "guest's Bader charge, e": -1.73, "guest's Bader volume, Å³": 18.8, "guest's moment, μB": 0.0, "relaxation volume, Å³": 14.1, "those distances in the perfect crystal, Å": {"Zr": [2.29, 2.29, 2.29, 2.29, 2.29, 2.29]}, "guest's distance from the site, Å": 0.0, "largest move of a host atom, Å": 0.14, "strain energy of the fixed cell, eV": 0.11, "atoms around the guest (x y z from it, Å)": "Zr 2.43 0.00 0.00; Zr -2.43 0.00 0.00; Zr 0.00 2.43 0.00; Zr 0.00 -2.43 0.00; Zr 0.00 0.00 -2.43; Zr 0.00 0.00 2.43; N -2.33 2.33 0.00; N 2.33 0.00 -2.33; N 0.00 2.33 -2.33; N -2.33 0.00 2.33; N 0.00 -2.33 2.33; N 2.33 -2.33 0.00; N -2.33 0.00 -2.33; N 2.33 2.33 0.00; N 0.00 2.33 2.33; N 2.33 0.00 2.33; N 0.00 -2.33 -2.33; N -2.33 -2.33 0.00"}}, "added, as an interstitial": {"solution energy, eV": {"r²SCAN": 7.06, "PBEsol": 7.18, "RPBE": 6.73, "optB86b-vdW": 7.12}, "agreement": "r²SCAN, PBEsol, RPBE and optB86b-vdW put it from 6.73 to 7.18 eV, a spread of 6% of r²SCAN's value.", "in r²SCAN": {"form": "The guest is on a site of N, 0.01 Å from its centre. An atom of N lies off the sites, 1.72 Å from the guest.", "guest's nearest atoms' distances, Å": {"N": [1.72]}, "guest's Bader charge, e": -0.62, "guest's Bader volume, Å³": 15.4, "guest's moment, μB": 0.0, "relaxation volume, Å³": 22.5, "atoms around the guest (x y z from it, Å)": "N 0.99 0.99 -0.99; Zr 0.00 0.00 2.43; Zr 0.00 -2.43 0.00; Zr -2.43 0.00 0.00; Zr 2.49 -0.05 0.05; Zr -0.05 2.49 0.05; Zr -0.05 -0.05 -2.49; N -2.33 0.01 2.32; N 0.01 -2.33 2.32; N -2.33 -2.33 -0.01; N -2.32 2.35 -0.01; N 2.35 -2.32 -0.01; N 0.01 -2.32 -2.35; N -2.32 0.01 -2.35; N 0.00 2.35 2.33; N 2.35 0.01 2.33; N 2.47 -0.14 -2.47; N -0.14 2.47 -2.47; N 2.47 2.47 0.15", "strain energy of the fixed cell, eV": 0.27}}}, "compared": {"Zr-rich (where N vacancies cost nothing)": {"lowest of these sites": {"r²SCAN": "N site", "PBEsol": "N site", "RPBE": "N site", "optB86b-vdW": "N site"}, "each route's highest saddle over the guest on its lowest site, or in a pair with a vacancy where that lies lower, eV": {"as an interstitial": {"r²SCAN": 7.96, "PBEsol": 7.79, "RPBE": 7.36, "optB86b-vdW": 7.84}, "by Zr vacancies": {"r²SCAN": 7.01, "PBEsol": 7.68, "RPBE": 6.13, "optB86b-vdW": 7.66}, "by N vacancies": {"r²SCAN": 3.36, "PBEsol": 3.46, "RPBE": 3.21, "optB86b-vdW": 3.41}}, "such a pair's depth under the lowest site, with its vacancy paid for and with no clusters, eV": {"on N sites": {"r²SCAN": 0.18, "PBEsol": 0.18, "RPBE": 0.16, "optB86b-vdW": 0.19}}, "lowest of these routes": {"r²SCAN": "by N vacancies", "PBEsol": "by N vacancies", "RPBE": "by N vacancies", "optB86b-vdW": "by N vacancies"}}, "N-rich (where Zr vacancies cost nothing)": {"lowest of these sites": {"r²SCAN": "Zr site", "PBEsol": "Zr site", "RPBE": "Zr site", "optB86b-vdW": "Zr site"}, "each route's highest saddle over the guest on its lowest site, or in a pair with a vacancy where that lies lower, eV": {"as an interstitial": {"r²SCAN": 8.1, "PBEsol": 9.14, "RPBE": 7.7, "optB86b-vdW": 8.7}, "by Zr vacancies": {"r²SCAN": 2.72, "PBEsol": 3.09, "RPBE": 2.53, "optB86b-vdW": 2.88}, "by N vacancies": {"r²SCAN": 7.93, "PBEsol": 10.75, "RPBE": 7.49, "optB86b-vdW": 9.91}}, "such a pair's depth under the lowest site, with its vacancy paid for and with no clusters, eV": {"on Zr sites": {"r²SCAN": 0.58, "PBEsol": 0.32, "RPBE": 0.44, "optB86b-vdW": 0.36}}, "lowest of these routes": {"r²SCAN": "by Zr vacancies", "PBEsol": "by Zr vacancies", "RPBE": "by Zr vacancies", "optB86b-vdW": "by Zr vacancies"}}}, "notes_on_the_results": {"doubts": ["The route as an interstitial has doubts, which its own record lists.", "The route by Zr vacancies has doubts, which its own record lists."]}, "run_times": ["r²SCAN relaxation of the perfect supercell, in our DFT code (128 atoms): 57 s on 16 vCPUs (AMD EPYC).", "r²SCAN single points at the full cutoff, on the fine mesh with a search for lower electronic states, and on the coarse mesh, in our DFT code, 7 runs (128 to 129 atoms): 735 to 1,248 s each on 16 vCPUs (AMD EPYC, Intel Xeon).", "single points in PBEsol, RPBE, optB86b-vdW, in our DFT code, 4 runs (128 to 129 atoms): 121 to 1,099 s each on 8 vCPUs (AMD EPYC).", "relaxations of a reference crystal or molecule in each functional, in our DFT code, 8 runs (2 to 8 atoms): 6 to 16 s each on 8 vCPUs (AMD EPYC).", "a search for single sites' forms with the learned potential PET-OMat-S 1.0, which only proposes structures, 2 runs (128 atoms): 62 to 75 s each on 4 vCPUs (AMD EPYC).", "r²SCAN relaxations of one site, in our DFT code, 2 runs (128 atoms): 96 to 105 s each on 8 vCPUs (AMD EPYC).", "a search for forms and paths with the learned potential PET-OMat-S 1.0, which only proposes structures (129 atoms): 1,435 s on 8 vCPUs (Intel Xeon).", "a stretch of the search for the lowest path, which is many r²SCAN relaxations and elastic bands, in our DFT code, 5 runs (129 atoms): 2,129 to 3,891 s each on 16 vCPUs (AMD EPYC).", "single points in HSE06, in our DFT code (129 atoms): 47 s on one H200."]}